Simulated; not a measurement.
{"formula": "La5Si3", "space_group": "I4/mcm", "property": "relaxed structure and ground state", "method": {"name": "vdW-DF-cx", "program": "VASP 6.6.1", "in_general": "The crystal is relaxed with density functional theory in VASP, a plane-wave PAW code, using vdW-DF-cx, a nonlocal van der Waals functional, with spin. DFT starts from a learned potential's guess (PET-MAD or PET-OMat) where that lies near the starting structure, and from the starting structure too where the guess goes far. A few collinear magnetic orders are tried wherever a moment survives, and the relaxation keeps the starting symmetry unless such an order lowers it. All this is at 0 K, for perfectly ordered crystals, without zero-point energy, spin–orbit coupling or a Hubbard U. VASP gives the energies, forces and stresses, and our own optimiser moves the atoms and the cell, with the stress corrected for the finite cutoff."}, "values": {"volume_Å3_per_atom": 26.78, "density_g_per_cm3": 6.04, "formation_energy_eV_per_atom": -0.643, "band_gap_eV": 0.0, "magnetic_order": "none"}, "structure": {"cell": {"a": 7.942, "c": 13.589}, "sites": [["La", "4c", 0, 0, 0], ["La", "16l", 0.1788, 0.6788, 0.149], ["Si", "4a", 0, 0, 0.25], ["Si", "8h", 0.3865, 0.8865, 0]], "relaxed_in": "vdW-DF-cx", "starting_structure": "a measured one from the Crystallography Open Database", "before_relaxation": {"space_group": "I4/mcm", "cell": {"a": 7.976, "c": 14.107}, "sites": [["La", "4c", 0, 0, 0], ["La", "16l", 0.1769, 0.6769, 0.1466], ["Si", "4a", 0, 0, 0.25], ["Si", "8h", 0.3865, 0.8865, 0]]}}, "measured": ["Measured at an unlisted temperature: a = 7.976 Å and c = 14.107 Å (Gout et al., Journal of Alloys and Compounds 338, 153, 2002; COD 1531377). The relaxed volume is 4.5% smaller. In the measured cell, the relaxed fractional coordinates put every atom within 0.04 Å of its measured place."], "notes_on_the_results": {"notes": ["Relaxed La₅Si₃: space group I4/mcm, 16 atoms in the primitive cell, 26.78 Å³ per atom, 6.04 g/cm³", "Neighbours: La1 has 6 Si (4 at 3.20 and 2 at 3.40 Å) and 8 La at 3.55 Å. La2 has 5 Si (1 at 3.09, 2 at 3.12 and 2 at 3.23 Å) and 11 La at 3.18 to 4.13 Å. Si1 has 10 La (8 at 3.23 and 2 at 3.40 Å). Si2 has 1 Si at 2.55 Å and 8 La (2 at 3.09, 4 at 3.12 and 2 at 3.20 Å).", "Formation energy: −0.643 eV per atom, from double hcp La (space group P6_3/mmc) and Si (space group Fd-3m).", "Magnetism: no moments. No lower state came from starting with parallel or opposed spins.", "Band gap (vdW-DF-cx): none, so it is a metal. The density of states at the Fermi level, averaged over about 0.1 eV, is 0.97 per eV per atom."]}, "run_times": {"this_calculation": ["VASP, vdW-DF-cx single point, 10 runs: from 76 s (16 atoms, 75 k-points, light settings) to 8.7 min (32 atoms, 32 k-points, spin-polarised, light settings) on 32 vCPUs, summing to 28 min.", "The learned potential PET-OMat, finite-difference Hessian to precondition DFT's relaxation (16 atoms): 7 s on 4 vCPUs (Intel Xeon).", "VASP, vdW-DF-cx relaxation (16 atoms, 75 k-points, 4 steps): 6.1 min on 32 vCPUs (Intel Xeon).", "VASP, vdW-DF-cx single point with band energies (16 atoms, 5×5×5 k-mesh, bands at 49 k-points): 4.1 min on 32 vCPUs (AMD EPYC).", "Together these used 20 vCPU-hours."]}}